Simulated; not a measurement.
{"formula": "La2ZnO4", "space_group": "C2/m", "property": "infrared spectrum", "method": {"name": "r²SCAN, from the harmonic vibrations at Γ and the Born charges", "program": "dft", "known_error": "In our tests of r²SCAN on 200 measured infrared and Raman lines of 41 crystals, half of the frequencies were within 1.6% and nine in ten within 7%, soft ones worst, but no intensity was compared with a measurement."}, "notes": ["By symmetry, the optical modes are 14Ag + 7Bg, seen in Raman spectra alone; and 6Au + 12Bu, seen in infrared spectra alone.", "Only a few kinds of bond are examined in naming a mode's motion, so it may also stretch others.", "The lines are at their harmonic, transverse frequencies, and a negative one is imaginary. Stability away from Γ wasn't calculated. Intensities are areas, averaged over directions and for a mole of the formula as it's written. A relative one has the largest as 100, and is null where symmetry forbids the line. Brackets give the direction of the field that is absorbed. Only the main shares of the kinetic energy are given.", "The remaining notes are on the crystal's structure and ground state.", "The gap in r²SCAN is typically 20 to 30% too narrow, by our tests."], "caution": "Some of these results are doubtful; see the notes after them.", "structure": {"cell": {"a": 13.957, "b": 3.816, "c": 10.078, "beta": 118.47}, "sites": [["La", "4i", 0.1161, 0, 0.4512], ["La", "4i", 0.3482, 0, 0.1868], ["Zn", "4i", 0.341, 0, 0.7846], ["O", "4i", 0.0756, 0, 0.6561], ["O", "4i", 0.2588, 0, 0.3637], ["O", "4i", 0.2907, 0, 0.9221], ["O", "4i", 0.4447, 0, 0.7211]], "relaxed_in": "r²SCAN", "starting_structure": "a guess, made by putting other elements into another crystal's structure, and relaxing or resizing it with learned potentials"}, "values": {"infrared_active_lines": 18, "strongest_line_cm-1": null, "as_calculated_for_the_unstable_structure": {"strongest_line_cm-1": 180, "its_intensity_km_per_mol": 930, "total_intensity_km_per_mol": 5337, "highest_polar_longitudinal_frequency_cm-1": 718, "lines": [{"frequency_cm-1": -60, "symmetry": "Au (∥ b)", "relative_intensity": 28, "raman_active": false, "kinetic_energy": "Zn 72%, O 21%"}, {"frequency_cm-1": -56, "symmetry": "Bg", "relative_intensity": null, "raman_active": true, "kinetic_energy": "Zn 88%", "motion": "shifts ZnO₂ groups"}, {"frequency_cm-1": 70, "symmetry": "Ag", "relative_intensity": null, "raman_active": true, "kinetic_energy": "Zn 63%, La 34%"}, {"frequency_cm-1": 82, "symmetry": "Bg", "relative_intensity": null, "raman_active": true, "kinetic_energy": "La 83%, O 17%"}, {"frequency_cm-1": 84, "symmetry": "Ag", "relative_intensity": null, "raman_active": true, "kinetic_energy": "La 79%"}, {"frequency_cm-1": 101, "symmetry": "Bu (⊥ b)", "relative_intensity": 0, "raman_active": false, "kinetic_energy": "Zn 61%, La 36%"}, {"frequency_cm-1": 107, "symmetry": "Bg", "relative_intensity": null, "raman_active": true, "kinetic_energy": "La 95%"}, {"frequency_cm-1": 107, "symmetry": "Au (∥ b)", "relative_intensity": 2, "raman_active": false, "kinetic_energy": "La 95%"}, {"frequency_cm-1": 127, "symmetry": "Ag", "relative_intensity": null, "raman_active": true, "kinetic_energy": "La 68%, Zn 19%"}, {"frequency_cm-1": 132, "symmetry": "Bu (⊥ b)", "relative_intensity": 0, "raman_active": false, "kinetic_energy": "La 75%, Zn 20%"}, {"frequency_cm-1": 161, "symmetry": "Ag", "relative_intensity": null, "raman_active": true, "kinetic_energy": "La 62%, Zn 22%, O 16%"}, {"frequency_cm-1": 178, "symmetry": "Bu (⊥ b)", "relative_intensity": 15, "raman_active": false, "kinetic_energy": "La 70%, O 27%"}, {"frequency_cm-1": 180, "symmetry": "Au (∥ b)", "relative_intensity": 100, "raman_active": false, "kinetic_energy": "O 70%, La 23%", "motion": "stretches La–O"}, {"frequency_cm-1": 199, "symmetry": "Bg", "relative_intensity": null, "raman_active": true, "kinetic_energy": "O 81%", "motion": "stretches La–O"}, {"frequency_cm-1": 205, "symmetry": "Ag", "relative_intensity": null, "raman_active": true, "kinetic_energy": "La 38%, Zn 38%, O 24%"}, {"frequency_cm-1": 209, "symmetry": "Bu (⊥ b)", "relative_intensity": 52, "raman_active": false, "kinetic_energy": "O 41%, Zn 33%, La 26%"}, {"frequency_cm-1": 210, "symmetry": "Ag", "relative_intensity": null, "raman_active": true, "kinetic_energy": "La 55%, O 43%"}, {"frequency_cm-1": 224, "symmetry": "Bu (⊥ b)", "relative_intensity": 20, "raman_active": false, "kinetic_energy": "O 58%, La 30%"}, {"frequency_cm-1": 229, "symmetry": "Au (∥ b)", "relative_intensity": 0, "raman_active": false, "kinetic_energy": "O 94%", "motion": "turns ZnO₂ groups"}, {"frequency_cm-1": 230, "symmetry": "Ag", "relative_intensity": null, "raman_active": true, "kinetic_energy": "O 54%, La 45%"}, {"frequency_cm-1": 261, "symmetry": "Bg", "relative_intensity": null, "raman_active": true, "kinetic_energy": "O 97%", "motion": "turns ZnO₂ groups"}, {"frequency_cm-1": 265, "symmetry": "Bu (⊥ b)", "relative_intensity": 80, "raman_active": false, "kinetic_energy": "O 90%", "motion": "stretches La–O"}, {"frequency_cm-1": 275, "symmetry": "Ag", "relative_intensity": null, "raman_active": true, "kinetic_energy": "O 95%", "motion": "stretches La–O"}, {"frequency_cm-1": 301, "symmetry": "Bg", "relative_intensity": null, "raman_active": true, "kinetic_energy": "O 94%", "motion": "stretches La–O"}, {"frequency_cm-1": 307, "symmetry": "Bu (⊥ b)", "relative_intensity": 71, "raman_active": false, "kinetic_energy": "O 84%", "motion": "stretches La–O"}, {"frequency_cm-1": 309, "symmetry": "Ag", "relative_intensity": null, "raman_active": true, "kinetic_energy": "O 81%", "motion": "stretches La–O"}, {"frequency_cm-1": 324, "symmetry": "Au (∥ b)", "relative_intensity": 50, "raman_active": false, "kinetic_energy": "O 95%", "motion": "stretches La–O"}, {"frequency_cm-1": 329, "symmetry": "Bu (⊥ b)", "relative_intensity": 40, "raman_active": false, "kinetic_energy": "O 94%", "motion": "stretches La–O"}, {"frequency_cm-1": 349, "symmetry": "Bg", "relative_intensity": null, "raman_active": true, "kinetic_energy": "O 98%", "motion": "stretches La–O"}, {"frequency_cm-1": 351, "symmetry": "Au (∥ b)", "relative_intensity": 8, "raman_active": false, "kinetic_energy": "O 98%", "motion": "stretches La–O"}, {"frequency_cm-1": 364, "symmetry": "Ag", "relative_intensity": null, "raman_active": true, "kinetic_energy": "O 97%", "motion": "stretches La–O"}, {"frequency_cm-1": 385, "symmetry": "Ag", "relative_intensity": null, "raman_active": true, "kinetic_energy": "O 97%", "motion": "stretches La–O"}, {"frequency_cm-1": 451, "symmetry": "Bu (⊥ b)", "relative_intensity": 39, "raman_active": false, "kinetic_energy": "O 93%", "motion": "stretches La–O"}, {"frequency_cm-1": 492, "symmetry": "Bu (⊥ b)", "relative_intensity": 7, "raman_active": false, "kinetic_energy": "O 98%", "motion": "stretches La–O"}, {"frequency_cm-1": 526, "symmetry": "Ag", "relative_intensity": null, "raman_active": true, "kinetic_energy": "O 97%", "motion": "stretches La–O"}, {"frequency_cm-1": 598, "symmetry": "Bu (⊥ b)", "relative_intensity": 7, "raman_active": false, "kinetic_energy": "O 96%", "motion": "stretches Zn–O"}, {"frequency_cm-1": 602, "symmetry": "Ag", "relative_intensity": null, "raman_active": true, "kinetic_energy": "O 93%", "motion": "stretches Zn–O"}, {"frequency_cm-1": 654, "symmetry": "Bu (⊥ b)", "relative_intensity": 54, "raman_active": false, "kinetic_energy": "O 81%, Zn 18%", "motion": "stretches Zn–O antisymmetrically"}, {"frequency_cm-1": 665, "symmetry": "Ag", "relative_intensity": null, "raman_active": true, "kinetic_energy": "O 82%, Zn 18%", "motion": "stretches Zn–O antisymmetrically"}]}}, "ground_state": {"method": "r²SCAN", "program": "dft", "energy_above_hull_meV_per_atom": 47, "magnetic_order": "none"}, "notes_on_the_results": {"notes": ["No line or strength counts as a value, since the structure is unstable.", "The Born charges, as means over directions and each element's atoms, are 3.94 for La, 1.87 for Zn and −2.44 for O. A line's dipole needn't follow from the mean Born charges, since their principal values run from 1.41 to 2.43 for Zn and from −3.29 to −1.66 for O.", "An imaginary frequency means that in r²SCAN the crystal would distort along that vibration. Moving the atoms along the vibration at 60i cm⁻¹ would lower the space group to C2.", "The remaining notes are on the crystal's structure and ground state.", "Another structure of this formula, one from the Materials Project in space group Pnma, lies 10 meV per atom below the crystal."]}, "run_times": {"this_property": ["r²SCAN DFPT Γ-point phonons, permittivity and Born charges with their ground state (14 atoms, 48 k-points, further k-points of its own for the field's response): 35 s on 16 vCPUs (AMD EPYC)."]}}